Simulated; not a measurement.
{"series": "Binding of C₂H₇NO, to give Ru(II) with n × ethanolamine, at a net charge of +2", "what_changes": "the number of ligands, n", "about": "These values are gathered from the members' own records, and the series may have further members that aren't given here. A pair of members is compared in the methods that have both. The methods disagree on it if two put it in opposite orders, each by more than any stated margin, and it's otherwise too close to tell if one is within that margin. Signs are counted likewise. A percentage is null where the mean size is within the margin. Agreement between methods doesn't show that they're right.", "quantities": [{"quantity": "log₁₀ K of binding, with 12 outer waters", "methods_and_checks": ["Single points in def2-TZVPD and SMD water, with any CCSD(T) in a local approximation (DLPNO) and near its basis limit, on B3LYP-D4's structures and vibrations of the lowest forms that a learned potential proposed, at 25 °C. Any CCSD(T) has ωB97M-V's outer waters. All methods share their arrangements, which scatter by about 6 kJ/mol a solute, so small differences between members may be chance. Against 553 binding constants that were measured, or follow from measured constants, ωB97M-V's values with 12 outer waters were 2.5 powers of ten off on average (50% of their mean size), with a mean error of +1.8. The other methods' average misses were: PBE0-D3(BJ) 3.3, r²SCAN-D4 2.9, CCSD(T) 2.5 (on 131). Between like-charged cases that differ only in the ion or the ligand, the 2741 changes were off by 67% of their measured mean size, and 92% of the 1754 of a power of ten or more had the right sign. Within one oxidation state, the 2708 changes were off by 67% of their measured mean size, and 92% of the 1736 of a power of ten or more had the right sign. The check of ωB97M-V, whose marks were 2 powers of ten, 50% and 85%, was missed."], "members": [{"member": "n = 1", "note": "[Ru(H₂O)₆]²⁺ + C₂H₇NO ⇌ [Ru(C₂H₇NO)(H₂O)₄]²⁺ + 2 H₂O. Its record lists a doubt.", "ωB97M-V": 10.1, "PBE0-D3(BJ)": 11.0, "r²SCAN-D4": 10.7, "CCSD(T)": 11.5}, {"member": "n = 2", "note": "[Ru(C₂H₇NO)(H₂O)₄]²⁺ + C₂H₇NO ⇌ [Ru(C₂H₇NO)₂(H₂O)₂]²⁺ + 2 H₂O.", "ωB97M-V": 10.0, "PBE0-D3(BJ)": 10.4, "r²SCAN-D4": 10.5, "CCSD(T)": 11.3}], "agreement": {"margin": 0.5, "all methods": {"on_each_member's_sign": {"agree": 2, "disagree": 0}, "on_each_pair's_order": {"agree": 0, "disagree": 0, "too_close_to_tell": 1}}, "PBE0-D3(BJ) against ωB97M-V": {"on_each_member's_sign": {"agree": 2, "disagree": 0}, "on_each_pair's_order": {"agree": 0, "disagree": 0, "too_close_to_tell": 1}, "mean_difference": 0.65, "mean_absolute_difference_as_percent_of_the_mean_size": 6.5, "mean_absolute_difference_in_changes_between_members_as_percent_of_their_mean_size": null}, "r²SCAN-D4 against ωB97M-V": {"on_each_member's_sign": {"agree": 2, "disagree": 0}, "on_each_pair's_order": {"agree": 0, "disagree": 0, "too_close_to_tell": 1}, "mean_difference": 0.55, "mean_absolute_difference_as_percent_of_the_mean_size": 5.5, "mean_absolute_difference_in_changes_between_members_as_percent_of_their_mean_size": null}, "CCSD(T) against ωB97M-V": {"on_each_member's_sign": {"agree": 2, "disagree": 0}, "on_each_pair's_order": {"agree": 0, "disagree": 0, "too_close_to_tell": 1}, "mean_difference": 1.35, "mean_absolute_difference_as_percent_of_the_mean_size": 13.4, "mean_absolute_difference_in_changes_between_members_as_percent_of_their_mean_size": null}}}, {"quantity": "log₁₀ K of binding, with no outer waters", "methods_and_checks": ["Single points in def2-TZVPD and SMD water, with any CCSD(T) in a local approximation (DLPNO) and near its basis limit, on B3LYP-D4's structures and vibrations of the lowest forms that a learned potential proposed, at 25 °C. Each species' form was chosen by ωB97M-V, allowing for outer waters, and so needn't be its lowest without them, or in another method. Against 553 binding constants that were measured, or follow from measured constants, ωB97M-V's values with no outer waters were 9.3 powers of ten off on average (185% of their mean size), with a mean error of +9.3. The other methods' average misses were: PBE0-D3(BJ) 10.0, r²SCAN-D4 10.1, LC-ωPBE-D3(BJ) 10.4, CCSD(T) 9.1 (on 188). Between like-charged cases that differ only in the ion or the ligand, the 2741 changes were off by 121% of their measured mean size, and 93% of the 1754 of a power of ten or more had the right sign. Within one oxidation state, the 2708 changes were off by 120% of their measured mean size, and 93% of the 1736 of a power of ten or more had the right sign. The check of ωB97M-V, whose marks were 2 powers of ten, 50% and 85%, was missed."], "members": [{"member": "n = 1", "note": "[Ru(H₂O)₆]²⁺ + C₂H₇NO ⇌ [Ru(C₂H₇NO)(H₂O)₄]²⁺ + 2 H₂O. Its record lists a doubt.", "ωB97M-V": 12.2, "PBE0-D3(BJ)": 13.6, "r²SCAN-D4": 13.3, "LC-ωPBE-D3(BJ)": 13.9, "CCSD(T)": 13.6}, {"member": "n = 2", "note": "[Ru(C₂H₇NO)(H₂O)₄]²⁺ + C₂H₇NO ⇌ [Ru(C₂H₇NO)₂(H₂O)₂]²⁺ + 2 H₂O.", "ωB97M-V": 11.4, "PBE0-D3(BJ)": 11.9, "r²SCAN-D4": 12.5, "LC-ωPBE-D3(BJ)": 12.1, "CCSD(T)": 12.7}], "agreement": {"margin": 0.5, "all methods": {"on_each_member's_sign": {"agree": 2, "disagree": 0}, "on_each_pair's_order": {"agree": 1, "disagree": 0}}, "PBE0-D3(BJ) against ωB97M-V": {"on_each_member's_sign": {"agree": 2, "disagree": 0}, "on_each_pair's_order": {"agree": 1, "disagree": 0}, "mean_difference": 0.95, "mean_absolute_difference_as_percent_of_the_mean_size": 8.1, "mean_absolute_difference_in_changes_between_members_as_percent_of_their_mean_size": 112.5}, "r²SCAN-D4 against ωB97M-V": {"on_each_member's_sign": {"agree": 2, "disagree": 0}, "on_each_pair's_order": {"agree": 1, "disagree": 0}, "mean_difference": 1.1, "mean_absolute_difference_as_percent_of_the_mean_size": 9.3, "mean_absolute_difference_in_changes_between_members_as_percent_of_their_mean_size": 0.0}, "LC-ωPBE-D3(BJ) against ωB97M-V": {"on_each_member's_sign": {"agree": 2, "disagree": 0}, "on_each_pair's_order": {"agree": 1, "disagree": 0}, "mean_difference": 1.2, "mean_absolute_difference_as_percent_of_the_mean_size": 10.2, "mean_absolute_difference_in_changes_between_members_as_percent_of_their_mean_size": 125.0}, "CCSD(T) against ωB97M-V": {"on_each_member's_sign": {"agree": 2, "disagree": 0}, "on_each_pair's_order": {"agree": 1, "disagree": 0}, "mean_difference": 1.35, "mean_absolute_difference_as_percent_of_the_mean_size": 11.4, "mean_absolute_difference_in_changes_between_members_as_percent_of_their_mean_size": 12.5}}}, {"quantity": "the product's shortest bond from the centre to that ligand, in Å", "methods_and_checks": ["B3LYP-D4 in C-PCM water, with no outer waters. Each species' form was chosen by ωB97M-V, allowing for outer waters, and so needn't be its lowest without them, or in another method."], "members": [{"member": "n = 1", "note": "In [Ru(C₂H₇NO)(H₂O)₄]²⁺.", "B3LYP-D4": 2.092}, {"member": "n = 2", "note": "In [Ru(C₂H₇NO)₂(H₂O)₂]²⁺.", "B3LYP-D4": 2.09}]}]}